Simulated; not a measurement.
{"material": "amorphous Si₅₈Al₂₄Zr₁₈ oxynitride with 43% N", "family": "silicate glasses and oxynitrides", "design": {"base": "Si", "second": "Zr", "second_percent": 18, "third": "Al", "third_percent": 24, "fourth": null, "fourth_percent": 0, "nitrogen": 43}, "nominal_atomic_percent": {"Al": 9.42, "N": 26.12, "O": 34.62, "Si": 22.77, "Zr": 7.07}, "method": "One cell of this glass, which learned potentials quenched from the melt and DFT then relaxed. One cell's values scatter about the glass's. Springs kept the hot anions from pairing. So fast a quench leaves more disorder than a real glass has, and the composition may really crystallise or unmix. VASP then calculated the cells in r²SCAN+rVV10 at one k-point, without spin. A cell counts as relaxed if no force is over 0.15 eV/Å. A learned potential proposes how the ions follow a strain or a field, and directions in which it slides are pinned. That can leave one cell's modulus a fifth too high. The moduli are Voigt's averages, an upper bound. Neighbours are counted within 1.32 times the cation's usual distance to its three nearest anions, and their means are over the cations. The mean bond length averages each kind of bond's median. The formation energy is from the elements' crystals and molecules, whose runs had their own cutoff and k-meshes, with no correction. The electrons' responses are plain r²SCAN's. The spectrum is of independent electrons on a finer mesh, with the empty bands raised by HSE06's shift. Tauc's line is fitted where α is 30,000 to 200,000 per cm, and no gap is given where it ends well below the cells' lowest transitions. The index is at 633 nm, from ε∞ in a finite field, with that spectrum's dispersion.", "check_against_measurements": {"summary": "Against measurements on dense films and bulk glasses of oxides and oxynitrides, this method's mean error, and its root-mean-square error in a change, were: density 1% low and 5% (45 cases); Young's modulus 18% low and 21% (29 cases); index 1% high and 3% (34 cases); dielectric constant κ 3% low and 37% (76 cases); Tauc gap 13% low and 23% (31 cases, and 1 with no value). Over amorphous materials of all sorts, they were 1% high and 2% for 50 bond lengths, and 1% high and 13% for 53 coordination numbers. No formation energy or thermal conductivity was compared.", "properties": {"density": {"bar": "met", "least_change_taken_as_resolved": "12%"}, "Young's modulus": {"bar": "missed, with an error in a change of 21% (23% among films), against a bar of 11% and 64% for predicting no change", "least_change_taken_as_resolved": "26%"}, "refractive index": {"bar": "missed, with an error in a change of 4.1% among films, against a bar of 3.5% and 19% for predicting no change", "least_change_taken_as_resolved": "7%"}, "dielectric constant κ": {"bar": "missed, with an error in a change of 37% (45% among films), against a bar of 15% and 90% for predicting no change", "least_change_taken_as_resolved": "57%"}, "Tauc gap": {"bar": "missed, with an error in a change of 23%, against a bar of 9% and 39% for predicting no change", "least_change_taken_as_resolved": "26%"}, "mean bond length": {"bar": "missed, with an error in a change of 2.7% among films, against a bar of 2% and 22% for predicting no change", "least_change_taken_as_resolved": "4%"}, "mean coordination number": {"bar": "missed, with an error in a change of 13% (15% among films), against a bar of 10% and 69% for predicting no change", "least_change_taken_as_resolved": "17%"}}}, "atoms_in_the_cell": {"Al": 9, "N": 25, "O": 34, "Si": 22, "Zr": 7}, "density_g_per_cm3": 3.433, "youngs_modulus_gpa": 152.279, "mean_coordination": 4.421, "mean_bond_length_angstrom": 1.833, "formation_energy_ev_per_atom": -2.268, "static_dielectric_constant": 10.011, "refractive_index": 1.928, "tauc_gap_ev": 4.048, "bulk_modulus_gpa": 110.027, "shear_modulus_gpa": 59.984, "electronic_dielectric_constant": 3.6, "hse06_gap_between_levels_at_gamma_ev": 4.179, "failures": [], "structure_from_the_learned_potential": {"cubic_cell_side_angstrom": 10.512, "positions_angstrom": {"Al": [[3.611, 6.081, 6.808], [0.615, 6.934, 5.983], [9.74, 4.586, 9.779], [0.737, 9.961, 6.175], [5.654, 7.733, 4.878], [0.113, 5.748, 3.813], [4.694, 7.95, 2.112], [9.645, 0.999, 3.761], [9.476, 4.091, 2.263]], "N": [[8.437, 2.563, 3.198], [9.612, 9.898, 2.785], [6.792, 0.525, 5.919], [5.979, 7.023, 3.158], [4.294, 1.131, 7.316], [8.262, 9.284, 10.027], [0.405, 1.556, 2.453], [0.474, 9.646, 8.01], [3.808, 2.535, 9.758], [8.4, 5.154, 3.428], [8.549, 7.654, 2.181], [4.359, 6.754, 8.289], [0.419, 0.676, 0.007], [9.911, 4.507, 7.898], [6.48, 0.571, 2.959], [4.243, 7.562, 0.332], [9.688, 7.182, 7.163], [5.809, 9.016, 8.8], [5.427, 4.938, 9.977], [8.303, 1.183, 0.995], [6.842, 1.072, 8.742], [9.668, 0.171, 5.467], [5.88, 2.641, 1.443], [9.918, 3.446, 0.647], [6.34, 3.017, 7.357]], "O": [[10.159, 5.375, 5.528], [3.721, 10.271, 9.778], [2.918, 5.268, 10.339], [7.548, 5.177, 6.659], [2.988, 0.305, 1.919], [1.816, 5.84, 7.17], [1.653, 8.424, 5.609], [6.271, 7.517, 6.487], [5.137, 9.345, 4.494], [9.841, 1.625, 8.293], [7.914, 8.829, 4.734], [8.778, 3.13, 5.659], [1.951, 1.238, 8.346], [1.865, 0.534, 5.423], [1.751, 3.346, 6.545], [4.589, 4.735, 6.302], [4.658, 1.41, 4.526], [5.585, 9.417, 1.108], [2.765, 2.649, 3.646], [3.921, 7.17, 5.386], [1.375, 3.839, 9.168], [7.403, 5.735, 1.015], [2.257, 3.227, 1.278], [8.171, 9.464, 7.499], [0.046, 5.908, 2.016], [0.358, 8.352, 0.707], [9.701, 6.376, 10.165], [7.891, 4.194, 9.492], [0.456, 3.978, 3.346], [1.743, 6.253, 4.458], [3.111, 8.15, 3.037], [6.405, 3.858, 4.73], [10.185, 7.51, 4.295], [7.133, 6.735, 8.91]], "Si": [[2.637, 7.616, 4.472], [1.473, 2.887, 2.684], [3.492, 1.093, 8.825], [2.617, 3.676, 10.256], [9.913, 1.772, 0.87], [5.975, 1.342, 7.255], [6.121, 4.281, 6.284], [7.411, 6.334, 2.554], [7.982, 3.73, 4.356], [7.243, 1.876, 2.147], [4.198, 6.152, 9.889], [5.85, 0.261, 4.5], [7.259, 9.938, 8.843], [9.938, 7.1, 1.141], [5.883, 7.487, 8.036], [8.198, 10.009, 5.931], [9.131, 5.643, 6.798], [1.12, 4.351, 7.601], [0.506, 0.629, 8.81], [6.982, 5.514, 9.974], [9.135, 8.512, 3.627], [4.777, 9.061, 10.178]], "Zr": [[9.711, 8.31, 8.839], [5.848, 2.907, 9.901], [8.477, 2.848, 7.604], [7.747, 9.718, 1.417], [1.102, 10.131, 1.626], [4.311, 1.63, 2.472], [2.996, 1.964, 5.784]]}}, "structure_relaxed_by_dft": {"cubic_cell_side_angstrom": 10.501, "positions_angstrom": {"Al": [[3.601, 6.074, 6.794], [0.611, 6.918, 5.971], [9.74, 4.582, 9.765], [0.737, 9.961, 6.168], [5.644, 7.726, 4.863], [0.128, 5.724, 3.818], [4.682, 7.972, 2.111], [9.653, 1.001, 3.767], [9.465, 4.117, 2.252]], "N": [[8.449, 2.556, 3.2], [9.63, 9.886, 2.803], [6.772, 0.5, 5.92], [5.961, 7.023, 3.144], [4.288, 1.122, 7.305], [8.26, 9.267, 10.04], [0.425, 1.552, 2.451], [0.482, 9.627, 8.001], [3.798, 2.539, 9.736], [8.371, 5.151, 3.43], [8.549, 7.646, 2.182], [4.349, 6.751, 8.276], [0.447, 0.666, 0.019], [9.89, 4.509, 7.883], [6.483, 0.583, 2.958], [4.235, 7.561, 0.335], [9.662, 7.17, 7.133], [5.798, 9.014, 8.797], [5.413, 4.936, 9.971], [8.316, 1.159, 1.004], [6.855, 1.078, 8.737], [9.652, 0.179, 5.479], [5.9, 2.641, 1.425], [9.895, 3.438, 0.643], [6.333, 3.008, 7.351]], "O": [[10.153, 5.351, 5.524], [3.701, 10.266, 9.769], [2.905, 5.268, 10.319], [7.513, 5.188, 6.632], [3.018, 0.316, 1.943], [1.811, 5.834, 7.156], [1.641, 8.416, 5.597], [6.263, 7.528, 6.471], [5.131, 9.332, 4.457], [9.827, 1.616, 8.319], [7.918, 8.81, 4.735], [8.751, 3.131, 5.667], [1.942, 1.24, 8.324], [1.855, 0.532, 5.381], [1.732, 3.339, 6.522], [4.571, 4.721, 6.299], [4.655, 1.412, 4.534], [5.581, 9.422, 1.101], [2.775, 2.673, 3.648], [3.918, 7.163, 5.374], [1.362, 3.834, 9.149], [7.396, 5.742, 1.008], [2.255, 3.238, 1.275], [8.16, 9.437, 7.505], [0.017, 5.873, 2.017], [0.409, 8.324, 0.772], [9.691, 6.38, 10.154], [7.882, 4.199, 9.469], [0.453, 3.966, 3.35], [1.75, 6.238, 4.446], [3.09, 8.162, 3.027], [6.383, 3.826, 4.719], [10.174, 7.474, 4.293], [7.119, 6.737, 8.894]], "Si": [[2.632, 7.611, 4.464], [1.479, 2.886, 2.682], [3.481, 1.095, 8.807], [2.609, 3.676, 10.238], [9.922, 1.763, 0.87], [5.966, 1.33, 7.253], [6.106, 4.266, 6.272], [7.395, 6.331, 2.554], [7.965, 3.719, 4.346], [7.256, 1.877, 2.141], [4.186, 6.156, 9.878], [5.844, 0.261, 4.49], [7.253, 9.925, 8.857], [9.931, 7.094, 1.148], [5.866, 7.491, 8.02], [8.187, 9.993, 5.934], [9.1, 5.633, 6.775], [1.104, 4.346, 7.579], [0.51, 0.614, 8.816], [6.968, 5.515, 9.96], [9.145, 8.5, 3.63], [4.761, 9.058, 10.165]], "Zr": [[9.681, 8.295, 8.794], [5.844, 2.908, 9.877], [8.47, 2.831, 7.608], [7.736, 9.702, 1.435], [1.133, 10.108, 1.649], [4.328, 1.66, 2.482], [2.989, 1.96, 5.773]]}}, "run_times": ["melt and quench on the learned potential PET-MAD-S 1.6 (with VASP's single points, to correct its pressure), 6 runs (97 to 102 atoms): 12,302 to 13,001 s each on 4 vCPUs (AMD EPYC).", "r²SCAN+rVV10 relaxation in VASP, 6 runs (97 to 102 atoms): 250 to 347 s each on 16 vCPUs (AMD EPYC, Intel Xeon).", "r²SCAN response to a field in VASP, 4 runs (97 to 102 atoms): 670 to 1,845 s each on 16 vCPUs (AMD EPYC, Intel Xeon).", "r²SCAN+rVV10 force constants in VASP, 4 runs (97 to 102 atoms): 378 to 733 s each on 16 vCPUs (AMD EPYC).", "r²SCAN+rVV10 elastic constants in VASP, 6 runs (97 to 102 atoms): 517 to 846 s each on 16 vCPUs (AMD EPYC, Intel Xeon).", "HSE06 levels in VASP, 4 runs (97 to 102 atoms): 104 to 169 s each on 16 vCPUs (AMD EPYC, Intel Xeon).", "r²SCAN optical spectrum in VASP, 4 runs (97 to 102 atoms): 425 to 756 s each on 16 vCPUs (AMD EPYC, Intel Xeon)."]}